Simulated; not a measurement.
{"formula": "Sr5Sb2OS", "space_group": "P4/mmm", "property": "relaxed structure and formation energy", "method": {"name": "r²SCAN+rVV10", "program": "dft", "known_error": "On compounds with a large volume per atom in our tests, it missed measured formation enthalpies by 0.06 eV per atom and volumes by 1.7% on average. Its competing phases and elements may have used one too. Put on one zero, their energies agreed within 0.13 meV per atom in nine of ten, but about one magnetic run in fifty ended in another state."}, "notes": ["A learned potential took the relaxation's first steps, and DFT finished it. No distortion of lower symmetry was looked for, except any that an order of spins or orbitals brings, so the crystal may be unstable against one.", "The values with spin–orbit coupling rest on a further run, with no atom moved. All the others leave it out.", "The hull is built from a list of measured and predicted phases of these elements, in the same method. Most of those were relaxed by a learned potential and then loosely by DFT, which in a few left the potential's cell as it was.", "A label such as Sr1 counts that element's sites, in the structure's order.", "Our list of phases has no other structure of this formula, so none was compared.", "The gap in r²SCAN+rVV10 is typically 20 to 30% too narrow, by our tests.", "With spin–orbit coupling a gap in r²SCAN+rVV10 is usually too narrow, so it needn't be nearer the real one than the gap without."], "values": {"formation_energy_eV_per_atom": -1.918, "energy_above_hull_meV_per_atom": 70, "cohesive_energy_eV_per_atom": 4.28, "band_gap_eV": 1.3, "gap_is_direct": true, "least_direct_gap_eV": 1.3, "density_g_per_cm3": 4.44, "volume_Å3_per_atom": 30.34, "magnetic_order": "none", "formation_energy_with_spin_orbit_eV_per_atom": -1.918, "band_gap_with_spin_orbit_eV": 1.11, "least_direct_gap_with_spin_orbit_eV": 1.11, "dimensions_of_bonding": 3, "is_polar": false, "nearest_neighbours_Å": {"Sr–O": 2.43, "Sr–S": 2.87, "Sr–Sb": 3.37}, "neighbours": {"Sr1": "2 Sb at 3.37 Å and 4 S at 3.43 Å", "Sr2": "2 O at 2.43 Å (180° apart), 4 Sb at 3.43 Å and 4 Sr at 3.43 Å", "Sr3": "1 S at 2.87 Å, 1 O at 2.93 Å (S–Sr–O 180°) and 4 Sb at 3.47 Å", "Sb": "9 Sr (1 at 3.37, 4 at 3.43 and 4 at 3.47 Å)", "O": "6 Sr (4 at 2.43 and 2 at 2.93 Å) [OSr₆ octahedron, uneven bonds]", "S": "6 Sr (2 at 2.87 and 4 at 3.43 Å, the nearest two 180° apart) [SSr₆ octahedron, uneven bonds]"}, "lowest_mixture_of_other_formulas": [{"formula": "Sr4Sb2O", "space_group": "I4/mmm", "share_of_atoms": 0.778, "formation_energy_eV_per_atom": -1.845, "structure_is_from": "the Materials Project"}, {"formula": "SrS", "space_group": "Fm-3m", "share_of_atoms": 0.222, "formation_energy_eV_per_atom": -2.489, "structure_is_from": "the Materials Project"}], "energy_above_that_mixture_meV_per_atom": 70}, "structure": {"cell": {"a": 4.852, "c": 11.596}, "sites": [["Sr", "1a", 0, 0, 0], ["Sr", "2e", 0, 0.5, 0.5], ["Sr", "2h", 0.5, 0.5, 0.2475], ["Sb", "2g", 0, 0, 0.2911], ["O", "1d", 0.5, 0.5, 0.5], ["S", "1c", 0.5, 0.5, 0]], "relaxed_in": "r²SCAN+rVV10", "before_relaxation": {"source": "a calculated one from the Alexandria database", "space_group": "P4/mmm", "cell": {"a": 4.906, "c": 11.69}, "sites": [["Sr", "1a", 0, 0, 0], ["Sr", "2e", 0, 0.5, 0.5], ["Sr", "2h", 0.5, 0.5, 0.2461], ["Sb", "2g", 0, 0, 0.2904], ["O", "1d", 0.5, 0.5, 0.5], ["S", "1c", 0.5, 0.5, 0]]}}, "notes_on_the_results": {"notes": ["Through its 4 S, Sr1 shares edges with 4 Sr, and corners with 12 Sr (Sr–S–Sr 90 to 180°). Through its 2 O, Sr2 shares corners with 10 Sr (Sr–O–Sr 90 to 180°). Through its 1 O and 1 S, Sr3 shares corners with 10 Sr (Sr–O/S–Sr 90 to 180°). That count leaves out Sb.", "The formation energy is relative to fcc Sr (ferromagnetic in r²SCAN+rVV10, unlike the real metal; the moments lower that metal by about 8 meV per Sr atom), rhombohedral Sb, O₂ molecules and orthorhombic S₈.", "No moments survive from a start with parallel spins.", "The band gap is direct, at Γ."]}, "run_times": {"relaxation_and_ground_state": ["The learned potential PET-MAD, first guess at the structure, which DFT may not use (9 atoms): 10 s on 4 vCPUs (Intel Xeon).", "r²SCAN+rVV10 single point, 3 runs (9 atoms): from 7 s (32 k-points) to 14 s (144 k-points) on 4 vCPUs (AMD EPYC), summing to 33 s.", "r²SCAN+rVV10 relaxation (9 atoms, 32 k-points, 5 steps): 16 s on 4 vCPUs (AMD EPYC).", "r²SCAN+rVV10 single point with band energies, 2 runs (9 atoms, 32 k-points): 9 s (bands at 7 k-points) and 17 s (bands at 46 k-points) on 4 vCPUs (AMD EPYC).", "r²SCAN+rVV10+SOC single point with band energies, 2 runs (9 atoms, 32 k-points): 9 s (bands at 10 k-points) and 9 s (with a search for the band edges over many further k-points) on 16 vCPUs (AMD EPYC).", "Together these used 10 vCPU-minutes."]}}